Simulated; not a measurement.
{"formula": "Ga2V2O7", "space_group": "C2/c", "property": "surface energy and band edges", "of": {"face": "(0 0 1)", "terminations": ["O, with V at 0.52 Å beneath it as cut", "V, with O at 0.65 Å beneath it as cut"]}, "method": {"name": "r²SCAN+U (U = 1 eV on V) on a slab", "program": "dft"}, "notes": ["The cut breaks 11.2 V–O (1.77 to 1.90 Å) bonds per nm², for the two new faces together.", "The slab's two sides differ, so its energy and stress are their means, and any pair of numbers is in the order of the terminations.", "In the slab's middle, the orbitals that have a U started from the crystal's own filling. Near its faces they went on from a thinner slab's, which had started from that too. The free atoms were slightly shaken. The outer ions' other fillings weren't searched, and one may lie lower.", "The slab is bare and stoichiometric. A learned potential (PET-OMat) chose its cut and starting positions, from which r²SCAN+U relaxed it, with its middle held.", "The remaining notes are on the crystal's structure and ground state.", "r²SCAN+U can choose the wrong magnetic order, or give one to a crystal that really has none.", "A U can give moments to a compound with one d electron that really has none, as it does the metal SrVO₃, and VO₂, whose ions really pair."], "caution": "Some of these results are doubtful; see the notes after them.", "structure": {"cell": {"a": 6.426, "b": 8.319, "c": 10.155, "beta": 105.02}, "sites": [["Ga", "8f", 0.0394, 0.1777, 0.4899], ["V", "8f", 0.2394, 0.4756, 0.1973], ["O", "4e", 0, 0.4998, 0.25], ["O", "8f", 0.053, 0.0263, 0.6313], ["O", "8f", 0.1882, 0.2969, 0.1085], ["O", "8f", 0.2231, 0.3423, 0.5915]], "relaxed_in": "r²SCAN+U (U = 1 eV on V)", "starting_structure": "a calculated one from the Alexandria database", "slab": {"atoms": 66, "thickness_A": 29.4, "surface_cell": {"a": 5.26, "b": 5.26, "gamma": 104.6}}}, "values": {"mean_surface_energy_J_per_m2": null, "ionisation_energy_eV": null, "electron_affinity_eV": null}, "ground_state": {"method": "r²SCAN+U", "program": "dft", "energy_above_hull_meV_per_atom": 77, "magnetic_order": "ferromagnetic", "kind_of_order_is_decided_in_this_method": false}, "notes_on_the_results": {"notes": ["The slab, or the cell that it's set against, may not have kept the crystal's state of spins and orbitals, since the slab has under a quarter of that cell's gap. So its figures are unreliable, and none is given as a value.", "The remaining notes are on the crystal's structure and ground state.", "The magnetic order is undecided, since the lowest states are too close to rank with confidence.", "The gap depends on the order: in r²SCAN+U and on the same k-points, another state, with opposed spins and no net moment, has a gap that is 0.25 eV wider."], "on_the_method": {"known_error": "None applies, since it gives no value."}}, "run_times": {"this_property": ["The learned potential PET-OMat, first guess at the structure, which DFT may not use (22 atoms): 8 s on 4 vCPUs (AMD EPYC).", "The learned potential PET-OMat, screening and relaxations of candidate slabs, 4 runs: from 3.6 min (at most 96 atoms, 1 face) to 11 min (at most 96 atoms, 13 faces) on 16 vCPUs (AMD EPYC), summing to 23 min.", "r²SCAN+U relaxation in a fixed cell, 11 runs (spin-polarised): from 74 s (22 atoms, 126 k-points, 6 steps) to 15 min (88 atoms, 12 k-points, cell with vacuum, 20 steps) on 16 vCPUs (AMD EPYC), summing to 76 min.", "r²SCAN+U single point, 14 runs (spin-polarised): from 17 s (22 atoms, 144 k-points) to 23 min (66 atoms, 121 k-points, cell with vacuum) on 16 vCPUs (AMD EPYC), summing to 59 min.", "r²SCAN+U single point with band energies, 3 runs (spin-polarised): from 15 s (22 atoms, 75 k-points, bands at 1 k-point) to 11 min (66 atoms, 121 k-points, bands at 38 k-points, cell with vacuum) on 16 vCPUs (AMD EPYC), summing to 22 min.", "r²SCAN+U single point with band energies (22 atoms, 30 k-points, bands at 1 k-point, spin-polarised): 17 s on 4 vCPUs (AMD EPYC).", "HSE06 single point with band energies (22 atoms, 30 k-points, bands at 4 k-points, spin-polarised): 60 s on 16 vCPUs (AMD EPYC).", "HSE06 single point (88 atoms, 4 k-points, spin-polarised, cell with vacuum): 1.9 h on 32 vCPUs (AMD EPYC).", "r²SCAN+U relaxation in a fixed cell, unconverged (66 atoms, 15 k-points, spin-polarised, cell with vacuum, 50 steps): 26 min on 16 vCPUs (AMD EPYC).", "Together these used 115 vCPU-hours.", "These runs were for 4 cuts of its faces together."]}}